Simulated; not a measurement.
{"formula": "Na4CrV3O8", "space_group": "C2/m", "property": "relaxed structure and formation energy", "method": {"name": "r²SCAN+U (U = 1 eV on Cr and 1 eV on V)", "program": "dft", "known_error": "On oxides and halides with a U in our tests, it missed measured formation enthalpies by 0.03 eV per atom and volumes by 1% on average. Its competing phases and elements may have used any of our builds. Put on one zero, their energies agreed within 0.13 meV per atom in nine of ten, but about one magnetic run in fifty ended in another state."}, "notes": ["A learned potential took the relaxation's first steps, and DFT finished it. No distortion of lower symmetry was looked for, except any that an order of spins or orbitals brings, so the crystal may be unstable against one.", "The hull is built from a list of measured and predicted phases of these elements, in the same method. Most of those were relaxed by a learned potential and then loosely by DFT, which in a few left the potential's cell as it was.", "The energies of the metals with a U, and of O₂, F₂ and Cl₂, each have a shift that is fitted to measured formation enthalpies.", "A label such as Na1 counts that element's sites, in the structure's order.", "The formation energy is relative to bcc Na, Cr's fitted energy, V's fitted energy and O₂'s fitted energy.", "In our tests on oxides, the gap in r²SCAN with a U missed measured ones by 0.5 eV on average, and was about as often too wide as too narrow.", "r²SCAN+U can choose the wrong magnetic order, or give one to a crystal that really has none.", "With a U, an order of the d orbitals can distort a crystal far more than it really does."], "caution": "Some of these results are doubtful; see the notes after them.", "values": {"formation_energy_eV_per_atom": -2.323, "energy_above_hull_meV_per_atom": 5, "band_gap_eV": 1.05, "density_g_per_cm3": 4.24, "volume_Å3_per_atom": 10.39, "magnetic_order": "ferrimagnetic", "kind_of_order_is_decided_in_this_method": false, "net_moment_μB_per_formula_unit": 1.0, "dimensions_of_bonding": 3, "is_polar": false, "nearest_neighbours_Å": {"V–O": 2.01, "Cr–O": 2.02, "Na–O": 2.33}, "neighbours": {"Na1, Na2 and Na3": "6 O at 2.33 to 2.39 Å [NaO₆ octahedron, angles 78 to 102°]", "Cr": "6 O (4 at 2.02 and 2 at 2.04 Å) [CrO₆ octahedron, angles 85 to 95°]", "V1 and V2": "6 O at 2.01 to 2.10 Å [VO₆ octahedron, angles 84 to 96°]", "O1 and O3": "2 V at 2.02 to 2.09 Å, 1 Cr at 2.02 to 2.04 Å and 3 Na at 2.34 to 2.39 Å", "O2": "3 V (2 at 2.01 and 1 at 2.10 Å) and 3 Na (1 at 2.33 and 2 at 2.35 Å)"}, "shortest_distances_of_other_pairs_Å": {"Na–Na": 2.97, "Cr–V": 2.97, "V–V": 2.97, "Na–Cr": 3.18, "Na–V": 3.18}, "lowest_mixture_of_other_formulas": [{"formula": "NaVO2", "space_group": "R-3m", "share_of_atoms": 0.75, "formation_energy_eV_per_atom": -2.346, "structure_is_from": "the Materials Project"}, {"formula": "NaCrO2", "space_group": "R-3m", "share_of_atoms": 0.25, "formation_energy_eV_per_atom": -2.273, "structure_is_from": "the Materials Project"}], "energy_above_that_mixture_meV_per_atom": 5}, "structure": {"cell": {"a": 10.485, "b": 5.945, "c": 6.355, "beta": 122.96}, "sites": [["Na", "2a", 0, 0, 0], ["Na", "2b", 0, 0.5, 0], ["Na", "4e", 0.25, 0.25, 0], ["Cr", "2c", 0, 0, 0.5], ["V", "2d", 0, 0.5, 0.5], ["V", "4f", 0.25, 0.25, 0.5], ["O", "4i", 0.2315, 0, 0.6997], ["O", "4i", 0.2613, 0, 0.2971], ["O", "8j", 0.0129, 0.2506, 0.2975]], "relaxed_in": "r²SCAN+U (U = 1 eV on Cr and 1 eV on V)", "before_relaxation": {"source": "a guess, made by putting other elements into another crystal's structure, and relaxing or resizing it with learned potentials", "space_group": "R-3m", "cell": {"a": 5.984, "c": 15.926}, "sites": [["Na", "3a", 0, 0, 0], ["Na", "9e", 0.5, 0, 0], ["Cr", "3b", 0, 0, 0.5], ["V", "9d", 0.5, 0, 0.5], ["O", "6c", 0, 0, 0.2342], ["O", "18h", 0.1644, 0.8356, 0.5675]]}}, "notes_on_the_results": {"notes": ["The crystal's relaxation began in space group R-3m with 16 atoms in the primitive cell, and didn't keep that symmetry.", "Through their 6 O, Na1 and Na3 each share edges with 6 Na, 2 Cr and 4 V, and corners with 6 V. Through its 6 O, Na2 shares edges with 6 Na and 6 V, and corners with 6 Cr. Through its 6 O, Cr shares edges with 6 Na and 6 V, and corners with 6 Na. Through its 6 O, each V shares edges with 6 Na, 2 Cr and 4 V, and corners with 6 Na.", "No other structure of this formula was found to lie lower.", "The magnetic order is undecided, since the runs disagree on how the lowest states rank.", "Against the structure on which the magnetic orders were first compared, the lowest one's relaxation strains the crystal by up to 1.4% and shifts atoms by up to 0.05 Å.", "Occupations of the d shells' natural orbitals, out of 1 for each spin, with U = 1 eV on Cr and 1 eV on V: Cr, majority 0.99, 0.98 × 2, 0.31, 0.30 and minority 0.25, 0.24, 0.10 × 2, 0.09; V1, majority 0.99, 0.98, 0.28, 0.22, 0.13 and minority 0.24, 0.20, 0.10, 0.08 × 2; V2, majority 0.98, 0.96, 0.27, 0.23, 0.16 and minority 0.23, 0.21, 0.11, 0.09, 0.08.", "The electrons with a U may settle in several states, and this is the lowest that a search found in this cell. The orbitals with a U have less symmetry than the starting structure, and the atoms were free to follow.", "Whether the band gap is direct is left open, since the calculated cell is nearly 4 copies of a smaller one, whose bands it folds together."]}, "run_times": {"relaxation_and_ground_state": ["The learned potential PET-OMat, first guess at the structure, which DFT may not use (16 atoms): 15 s on 4 vCPUs (AMD EPYC).", "r²SCAN+U single point, 17 runs: from 6 s (16 atoms, 4×4×4 k-mesh, light settings) to 48 s (16 atoms, 60 k-points, spin-polarised) on 4 vCPUs (Intel Xeon), summing to 7.1 min.", "r²SCAN+U single point, 4 runs (spin-polarised): from 20 s (32 atoms, 32 k-points, light settings) to 35 s (16 atoms, 240 k-points) on 16 vCPUs (Intel Xeon), summing to 98 s.", "r²SCAN+U search for the lowest filling of the orbitals, 3 runs (16 atoms, 16 k-points, spin-polarised, light settings): 31 s to 3.3 min each on 4 vCPUs (Intel Xeon), summing to 5.2 min.", "r²SCAN+U relaxation, 6 runs (spin-polarised): from 13 s (16 atoms, 60 k-points, 9 steps) to 57 s (32 atoms, 36 k-points, 7 steps) on 16 vCPUs, summing to 3.0 min.", "r²SCAN+U single point with band energies, 2 runs (16 atoms, 240 k-points, spin-polarised): 21 s (bands at 10 k-points) and 35 s (bands at 116 k-points) on 16 vCPUs (Intel Xeon).", "Together these used 2.3 vCPU-hours."]}}